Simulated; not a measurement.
{"subject": "InAlP₂ with Sn on 6.25% of the In sites (6.8×10²⁰ cm⁻³)", "series": ["Dopants on 6.25% of the In sites of InAlP₂ (6.8×10²⁰ cm⁻³)", "Sn on In in InAlP₂"], "host": {"name": "InAlP₂", "space_group": "P-4m2", "conventional_vectors_ang": {"a": [0.0, -4.016, 0.0], "b": [4.016, 0.0, 0.0], "c": [0.0, 0.0, 5.694]}, "about": "Its lattice was relaxed beforehand in our DFT code, with r²SCAN. It's an ordered model of an alloy whose real crystals are usually disordered.", "conduction_edge_at": "M", "valence_edge_at": "Γ"}, "cell": {"about": "One neutral dopant in a periodic cell with the undoped lattice, so the dopants form an ordered array, all of them substitutional, with no pairs, clusters or compensating defects. It doesn't show whether so much can be dissolved, or how much of it would be active in a real sample. In particular, one neutral dopant can't form a negative DX centre by taking another's electron.", "formula": "In15Al16P32Sn", "nearest_dopants_apart_ang": 11.4, "vectors_ang": [[0.0, 0.0, -11.388], [8.033, 8.033, 5.694], [8.033, -8.033, -5.694]]}, "structure": {"method": "r²SCAN in VASP 6.6.1 (our patched build), on a k-mesh of 3×3×3, through Γ, with our own optimiser. PBEsol first relaxed 6 starts with no symmetry in a cell of 64 atoms: the dopant on its site, with its neighbours moved out or in, with a bond broken in either of two ways, and shaken. r²SCAN then relaxed the lowest few there, each with the symmetry that it nearly had, and the best once more with no symmetry and a bond stretched. A form with less symmetry is taken only if it's lower by about 0.03 eV. In r²SCAN, a dopant whose valence differs from the replaced atom's began with a moment, and unless one is given lost it, or was lower without it. A hybrid's own relaxation, which wasn't run, might trap a carrier that this leaves free.", "site": "In site, beside 4 P", "point_group": "-42m", "keeps_the_site's_symmetry": true, "dopant's_move_ang": 0.0, "bonds_ang": ["P 2.578", "P 2.578", "P 2.578", "P 2.578"], "the_replaced_atom's_bonds_ang": ["P 2.538", "P 2.538", "P 2.538", "P 2.538"], "atoms_near_the_dopant_ang": ["Sn 0.000 0.000 0.000", "P 0.000 -2.036 1.581", "P 0.000 2.036 1.581", "P 2.036 0.000 -1.581", "P -2.036 0.000 -1.581", "In 4.029 0.000 0.010", "In -4.029 0.000 0.010", "In 0.000 4.029 -0.010", "In 0.000 -4.029 -0.010", "Al 2.024 2.008 2.862", "Al -2.024 2.008 2.862", "Al -2.008 -2.024 -2.862", "Al 2.008 -2.024 -2.862", "Al 2.008 2.024 -2.862", "Al -2.008 2.024 -2.862", "Al -2.024 -2.008 2.862", "Al 2.024 -2.008 2.862"]}, "lattice_strain": {"method": "r²SCAN in VASP 6.6.1 (our patched build): the doped cell's stress, less the undoped cell's and corrected for the plane waves' cutoff and the forces left on its atoms, over the host's stiffness. This is the strain that would free the cell, to first order, averaged over the dopant's orientations. It includes the free carriers' own effect. The bands below are at the undoped lattice, and the gap's further change is the undoped host's under this strain, in r²SCAN.", "known_error": "Against measured lattices, for 17 dopants in Si, Ge, diamond, GaAs, GaSb and two oxides, the median error in the strain over the dopants' density was 0.25 Å³, or 9%, with every sign right, which passed our check. In those oxides, Nb's in SrTiO₃ was 1% too large, and Sn's in In₂O₃ 37% too small. It has no layered host. ", "mean_linear_strain_percent": 0.063, "by_axis_percent": {"across c": -0.056, "along c": 0.301}, "linear_strain_over_the_dopants'_density_ang3": 0.93, "gap's_further_change_eV": -0.009}, "bands": {"method": "Each method is a self-consistent run in VASP 6.6.1 (our patched build) on the structure above, with a Gaussian smearing of 0.08 eV and no spin–orbit coupling. Our own script unfolds its orbitals by projecting them on the host's Bloch states. A doped cell's band edge is where most of the weight of the host's edge state has gone, so the dopant's own states may lie in the gap beyond it. Where the dopant splits degenerate states, an edge or valley is the mean of those that fold onto one k-point of the cell. Changes are from the same cell with no dopant, and an edge's own shift is against the mean potential at the cores of the host's atoms beyond the dopant's neighbours. A share on an atom is that of the weight within all the atoms' spheres. Carriers count as free where over half of their orbital (or 35%, if that gives a whole number of them) lies on the host's few states nearest the edge, or nearly all on its nearest dozen, and the edge itself holds some. Two filled orbitals that share one such state evenly count as one. The plane waves reach 330 eV, with the PAW files Al_GW, In_d_GW, P_GW and Sn_d. Levels are from the doped cell's valence edge, and their ranges are over the k-points that were run. The dopant's own are the states with over a quarter of their weight on it, within the energies that were looked at. For these levels, an edge that isn't well defined is taken as the undoped cell's, aligned by the potential at the cores, or, in a cell with no free carriers or partly filled band, as its lowest empty level, if that is higher.", "known_error": "Which of a dopant's carriers are bound, and its own levels, weren't checked against measurements, and one dopant in a cell can't be a mixture of charge states. Mo on 6.25% of In₂O₃'s In sites has no free electrons here in HSE06, though measured Mo-doped films have 2 to 5×10²⁰ cm⁻³. In our tests on F in ZnO and Al in Si, a cutoff of 620 eV with finer grids moved the meta-GGAs' change of gap, Fermi level and mass by at most 1%. For Al in 54 atoms of Si, a finer k-mesh moved HSE06's by 3%, 1% and under 1%. The array's shape matters. For 147 dopants in two shapes of cell, scaled to one concentration, r²SCAN's change of gap differed by a median of 0.012 eV (28% of it), and for one in ten by over 0.04 eV, or more than its own size. ", "HSE06, a screened hybrid": {"k_mesh": "2×2×2, shifted off Γ", "spin": "It was started with a moment, and the array's moments are all parallel. An edge's level is the two spins' mean.", "outcome": "The dopant mixes so strongly with the host's conduction band that its electrons are neither clearly free nor clearly bound, so they are given no number, Fermi level or mass.", "moment_bohr_magnetons": {"in_the_dopant's_sphere": 0.16, "in_its_neighbours'": 0.27}, "undoped_gap_eV": 2.267, "gap_change_eV": -0.029, "conduction_edge": {"shift_eV": -0.053, "weight_kept_percent": 99, "on_the_dopant_percent": 5.4, "minority_spin_over_majority_eV": 0.029}, "valence_edge": {"shift_eV": -0.025, "weight_kept_percent": 99, "on_the_dopant_percent": 0.7, "minority_spin_over_majority_eV": 0.015}, "gap_between_the_cell's_filled_and_empty_bands_at_the_k_points_run_eV": -0.01, "next_valleys": [{"band": "conduction", "at": "0.21 of the way from Γ to Z", "from_the_edge_when_undoped_eV": 0.135, "change_eV": 0.021}, {"band": "conduction", "at": "R", "from_the_edge_when_undoped_eV": 0.323, "change_eV": null}], "impurity_bands_in_the_gap": [{"spin": "majority", "mean_eV": 2.15, "range_eV": [1.93, 2.23], "filled_percent": 100, "on_the_dopant_percent": 30, "on_its_neighbours_percent": 40, "can_hold_electrons": 1}], "dopant's_own_levels": [{"shell": "s", "lies": "in the gap", "spin": "majority", "mean_eV": 2.15, "range_eV": [2.12, 2.23], "filled_percent": 100, "on_the_dopant_percent": 30}], "energies_looked_at_eV": [-1.2, 4.8], "notes": ["The cell's own gap is negative, as its filled and empty bands overlap."]}, "r²SCAN, a meta-GGA": {"k_mesh": "5×5×5, through Γ", "spin": "It was started with a moment, and the array's moments are all parallel. An edge's level is the two spins' mean.", "outcome": "The dopant mixes so strongly with the host's conduction band that its electrons are neither clearly free nor clearly bound, so they are given no number, Fermi level or mass.", "moment_bohr_magnetons": {"in_the_dopant's_sphere": 0.06, "in_its_neighbours'": 0.12}, "undoped_gap_eV": 1.919, "gap_change_eV": -0.032, "conduction_edge": {"shift_eV": -0.064, "weight_kept_percent": 99, "on_the_dopant_percent": 6.1, "minority_spin_over_majority_eV": 0.011}, "valence_edge": {"shift_eV": -0.032, "weight_kept_percent": 99, "on_the_dopant_percent": 0.6, "minority_spin_over_majority_eV": 0.006}, "next_valleys": [{"band": "conduction", "at": "0.21 of the way from Γ to Z", "from_the_edge_when_undoped_eV": 0.133, "change_eV": null}, {"band": "conduction", "at": "R", "from_the_edge_when_undoped_eV": 0.264, "change_eV": -0.121}]}, "TASK, a meta-GGA made for band gaps": {"k_mesh": "5×5×5, through Γ", "spin": "It was started with a moment, and the array's moments are all parallel. An edge's level is the two spins' mean.", "outcome": "The dopant mixes so strongly with the host's conduction band that its electrons are neither clearly free nor clearly bound, so they are given no number, Fermi level or mass.", "moment_bohr_magnetons": {"cell": 0.83, "in_the_dopant's_sphere": 0.13, "in_its_neighbours'": 0.24}, "undoped_gap_eV": 2.309, "conduction_edge": {"note": "It isn't well defined, since the dopant spreads its weight over levels that lie well apart.", "split_in_the_majority_spin_between": [{"shift_eV": -0.37, "weight_percent": 66}, {"shift_eV": 0.303, "weight_percent": 29}]}, "valence_edge": {"shift_eV": -0.027, "weight_kept_percent": 99, "on_the_dopant_percent": 0.6, "minority_spin_over_majority_eV": 0.015}, "next_valleys": [{"band": "conduction", "at": "0.21 of the way from Γ to Z", "from_the_edge_when_undoped_eV": 0.373, "change_eV": null}, {"band": "conduction", "at": "R", "from_the_edge_when_undoped_eV": 0.367, "change_eV": null}], "impurity_bands_in_the_gap": [{"spin": "majority", "mean_eV": 2.21, "range_eV": [1.97, 2.3], "filled_percent": 91, "on_the_dopant_percent": 27, "on_its_neighbours_percent": 43, "can_hold_electrons": 1}], "energies_looked_at_eV": [-1.2, 5.0], "notes": ["This method puts another state lowest at the conduction edge's k-point than the others do, so its edge and its change of gap are that state's."]}, "LAK, a meta-GGA made for gaps and bonding": {"k_mesh": "5×5×5, through Γ", "spin": "It was started with a moment, and the array's moments are all parallel. An edge's level is the two spins' mean.", "outcome": "The dopant mixes so strongly with the host's conduction band that its electrons are neither clearly free nor clearly bound, so they are given no number, Fermi level or mass.", "moment_bohr_magnetons": {"cell": 0.92, "in_the_dopant's_sphere": 0.14, "in_its_neighbours'": 0.25}, "undoped_gap_eV": 2.322, "gap_change_eV": -0.029, "conduction_edge": {"shift_eV": -0.056, "weight_kept_percent": 98, "on_the_dopant_percent": 6.3, "minority_spin_over_majority_eV": 0.028}, "valence_edge": {"shift_eV": -0.027, "weight_kept_percent": 99, "on_the_dopant_percent": 0.6, "minority_spin_over_majority_eV": 0.013}, "gap_between_the_cell's_filled_and_empty_bands_at_the_k_points_run_eV": -0.011, "next_valleys": [{"band": "conduction", "at": "0.21 of the way from Γ to Z", "from_the_edge_when_undoped_eV": 0.137, "change_eV": -0.003}, {"band": "conduction", "at": "R", "from_the_edge_when_undoped_eV": 0.323, "change_eV": null}], "impurity_bands_in_the_gap": [{"spin": "majority", "mean_eV": 2.19, "range_eV": [1.99, 2.26], "filled_percent": 94, "on_the_dopant_percent": 28, "on_its_neighbours_percent": 41, "can_hold_electrons": 1}], "dopant's_own_levels": [{"shell": "s", "lies": "in the gap", "spin": "majority", "mean_eV": 2.19, "range_eV": [2.1, 2.26], "filled_percent": 93, "on_the_dopant_percent": 28}], "energies_looked_at_eV": [-1.2, 4.6], "notes": ["The cell's own gap is negative, as its filled and empty bands overlap."]}}, "run_times": ["PBEsol relaxation of a doped cell in VASP, 6 runs (64 atoms): 256 to 403 s each on 8 vCPUs (AMD EPYC, Intel Xeon).", "r²SCAN relaxation of a doped cell in VASP, 2 runs (64 atoms): 562 to 4,060 s each on 32 vCPUs (AMD EPYC, Intel Xeon).", "r²SCAN stress of the doped cell in VASP (64 atoms): 3,168 s on 32 vCPUs (AMD EPYC).", "r²SCAN stress of the undoped cell in VASP (64 atoms): 1,398 s on 32 vCPUs (AMD EPYC).", "r²SCAN bands of the doped cell in VASP (64 atoms): 3,232 s on 32 vCPUs (AMD EPYC).", "r²SCAN bands of the undoped cell in VASP (64 atoms): 928 s on 32 vCPUs (Intel Xeon).", "r²SCAN bands of the undoped cell with carriers in a uniform background in VASP (64 atoms): 968 s on 32 vCPUs (Intel Xeon).", "TASK bands of the doped cell in VASP (64 atoms): 2,230 s on 32 vCPUs (Intel Xeon).", "TASK bands of the undoped cell in VASP (64 atoms): 1,676 s on 32 vCPUs (Intel Xeon).", "LAK bands of the doped cell in VASP (64 atoms): 2,449 s on 32 vCPUs (AMD EPYC).", "LAK bands of the undoped cell in VASP (64 atoms): 1,861 s on 32 vCPUs (AMD EPYC).", "HSE06 bands of the doped cell in VASP (64 atoms): 15,586 s on 32 vCPUs (AMD EPYC).", "HSE06 bands of the undoped cell in VASP (64 atoms): 5,695 s on 32 vCPUs (Intel Xeon)."]}